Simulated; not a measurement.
{"formula": "NiPd3Si4", "space_group": "P2_1/m", "property": "phonon spectrum", "method": {"name": "harmonic phonons by finite displacements in r²SCAN", "program": "The DFT code for the forces and phonopy 4.13 for the interpolation, with our own scripts for the force constants and sums", "known_error": "In our tests on crystals that r²SCAN makes metals without moments, the entropy at 298 K was typically 2% from the measured one and at worst 13% too low (13 crystals), the highest optical frequency at Γ, without any longitudinal shift, typically 4% and at worst 14% (14), and the zone's boundary wasn't tested."}, "notes": ["The force constants are from frozen waves at 12 distinct wavevectors, on a superlattice that is at least 10 Å across.", "The electrons are smeared by 0.15 eV, which weakens any anomaly that comes from the Fermi surface.", "The sums over the modes are given whether or not the crystal survives to each temperature, and leave out anharmonicity, thermal expansion and the electrons' part.", "The k-points can move a metal's low modes far: in our tests a denser mesh raised one by half in one metal, and made a large imaginary one real in another.", "An instability that the Fermi surface causes between the calculated wavevectors could be missed, as could a weak one to a uniform strain.", "The Debye temperature is that of a Debye spectrum with the same mean frequency, and can lie far from the usual one, which rests on the sound waves.", "The dispersion's lines are in the reciprocal axes of the conventional cell, and run from Γ up to the wave that doubles the primitive cell. A point with * is interpolated, which is least sure for the lowest branches, and can make a real mode imaginary.", "Wavevectors q are in the reciprocal axes of the conventional cell."], "structure": {"cell": {"a": 5.471, "b": 3.431, "c": 12.009, "beta": 90.19}, "sites": [["Ni", "2e", 0.0029, 0.25, 0.1501], ["Pd", "2e", 0.0065, 0.25, 0.6601], ["Pd", "2e", 0.501, 0.25, 0.0936], ["Pd", "2e", 0.5048, 0.25, 0.5995], ["Si", "2e", 0.1565, 0.25, 0.9619], ["Si", "2e", 0.1767, 0.25, 0.463], ["Si", "2e", 0.6821, 0.25, 0.2787], ["Si", "2e", 0.6971, 0.25, 0.7975]], "relaxed_in": "r²SCAN", "starting_structure": "an ordered model of a disordered alloy, made by putting other elements into a structure from the Materials Project or the Crystallography Open Database and relaxing it with the learned potential PET-OMat"}, "values": {"has_imaginary_modes": false, "highest_frequency_cm-1": 412, "optical_frequencies_at_gamma_cm-1": [74, 77, 93, 94, 101, 117, 120, 125, 128, 131, 140, 141, 145, 149, 160, 178, 182, 187, 201, 205, 209, 231, 231, 250, 252, 258, 267, 267, 271, 272, 276, 287, 288, 289, 301, 304, 311, 331, 335, 339, 349, 352, 372, 397, 408], "frequencies_at_zone_boundary_cm-1": {"q = (0, 0, 1/2)": [45, 45, 51, 53, 77, 80, 88, 101, 117, 118, 121, 124, 126, 132, 141, 145, 158, 171, 178, 182, 185, 201, 206, 208, 228, 235, 250, 251, 258, 267, 268, 269, 273, 275, 287, 288, 288, 302, 303, 311, 329, 338, 341, 344, 355, 372, 390, 412], "q = (1/2, 0, 0)": [81, 85, 91, 92, 98, 98, 111, 114, 114, 115, 116, 128, 131, 136, 140, 150, 153, 160, 163, 170, 177, 177, 193, 202, 224, 226, 254, 255, 261, 267, 267, 268, 270, 276, 287, 288, 290, 298, 305, 315, 330, 332, 339, 346, 352, 376, 390, 401], "q = (1/2, 0, 1/2)": [84, 88, 89, 93, 95, 96, 102, 107, 115, 118, 119, 130, 136, 141, 142, 151, 154, 154, 165, 168, 169, 185, 191, 200, 223, 226, 255, 257, 259, 267, 267, 268, 270, 277, 286, 288, 290, 300, 302, 315, 329, 336, 338, 344, 352, 374, 393, 399], "q = (0, 1/2, 0)": [84, 84, 92, 92, 108, 108, 117, 117, 126, 126, 134, 134, 138, 138, 145, 145, 168, 168, 185, 185, 191, 191, 200, 200, 211, 211, 242, 242, 245, 245, 283, 283, 299, 299, 315, 315, 322, 322, 327, 327, 340, 340, 349, 349, 366, 366, 379, 379], "q = (0, 1/2, 1/2)": [85, 85, 102, 102, 104, 104, 114, 114, 123, 123, 129, 129, 135, 135, 155, 155, 169, 169, 185, 185, 191, 191, 198, 198, 212, 212, 242, 242, 245, 245, 283, 283, 298, 298, 315, 315, 321, 321, 327, 327, 342, 342, 348, 348, 368, 368, 377, 377], "q = (1/2, 1/2, 1/2)": [92, 92, 100, 100, 108, 108, 115, 115, 126, 126, 137, 137, 143, 143, 151, 151, 151, 151, 161, 161, 172, 172, 181, 181, 207, 207, 229, 229, 233, 233, 276, 276, 313, 313, 315, 315, 322, 322, 326, 326, 338, 338, 344, 344, 360, 360, 371, 371], "q = (1/2, 1/2, 0)": [94, 94, 99, 99, 111, 111, 117, 117, 127, 127, 134, 134, 143, 143, 149, 149, 153, 153, 162, 162, 174, 174, 182, 182, 206, 206, 230, 230, 233, 233, 276, 276, 313, 313, 315, 315, 323, 323, 326, 326, 338, 338, 344, 344, 360, 360, 371, 371]}, "dispersion_cm-1": {"(ζ, 0, 0)": {"ζ = 0": [0, 0, 0, 74, 77, 93, 94, 101, 117, 120, 125, 128, 131, 141, 141, 145, 149, 160, 178, 181, 187, 201, 205, 209, 231, 231, 250, 252, 258, 267, 267, 271, 272, 276, 287, 288, 289, 301, 304, 311, 331, 335, 339, 349, 352, 372, 397, 408], "ζ = 1/4*": [50, 54, 82, 86, 88, 94, 98, 98, 116, 117, 117, 128, 134, 142, 145, 146, 148, 152, 170, 179, 184, 195, 200, 209, 225, 228, 252, 255, 256, 266, 268, 271, 272, 274, 287, 288, 289, 300, 304, 313, 330, 334, 340, 347, 354, 372, 394, 404], "ζ = 1/2": [81, 85, 91, 92, 98, 98, 111, 114, 114, 115, 116, 128, 131, 136, 140, 150, 153, 160, 163, 170, 177, 177, 193, 202, 224, 226, 254, 255, 261, 267, 267, 268, 270, 276, 287, 288, 290, 298, 305, 315, 330, 332, 339, 346, 352, 376, 390, 401]}, "(0, ζ, 0)": {"ζ = 0": [0, 0, 0, 74, 77, 93, 94, 101, 117, 120, 125, 128, 131, 141, 141, 145, 149, 160, 178, 181, 187, 201, 205, 209, 231, 231, 250, 252, 258, 267, 267, 271, 272, 276, 287, 288, 289, 301, 304, 311, 331, 335, 339, 349, 352, 372, 397, 408], "ζ = 1/4": [74, 78, 78, 82, 93, 100, 104, 108, 110, 114, 123, 131, 131, 139, 145, 157, 162, 168, 177, 182, 188, 198, 200, 203, 217, 221, 237, 240, 258, 259, 284, 285, 289, 291, 302, 306, 308, 313, 322, 326, 333, 335, 343, 349, 352, 354, 387, 392], "ζ = 1/2": [84, 84, 92, 92, 108, 108, 117, 117, 126, 126, 134, 134, 138, 138, 145, 145, 168, 168, 185, 185, 191, 191, 200, 200, 211, 211, 242, 242, 245, 245, 283, 283, 299, 299, 315, 315, 322, 322, 327, 327, 340, 340, 349, 349, 366, 366, 379, 379]}, "(0, 0, ζ)": {"ζ = 0": [0, 0, 0, 74, 77, 93, 94, 101, 117, 120, 125, 128, 131, 141, 141, 145, 149, 160, 178, 181, 187, 201, 205, 209, 231, 231, 250, 252, 258, 267, 267, 271, 272, 276, 287, 288, 289, 301, 304, 311, 331, 335, 339, 349, 352, 372, 397, 408], "ζ = 1/4*": [24, 27, 40, 62, 74, 85, 101, 105, 117, 117, 121, 124, 128, 131, 143, 145, 157, 164, 178, 182, 186, 201, 205, 208, 228, 234, 250, 252, 258, 267, 267, 270, 273, 276, 287, 288, 289, 301, 303, 311, 330, 338, 339, 347, 354, 372, 393, 411], "ζ = 1/2": [45, 45, 51, 53, 77, 80, 88, 101, 117, 118, 121, 124, 126, 132, 141, 145, 158, 171, 178, 182, 185, 201, 206, 208, 228, 235, 250, 251, 258, 267, 268, 269, 273, 275, 287, 288, 288, 302, 303, 311, 329, 338, 341, 344, 355, 372, 390, 412]}}, "density_of_states": {"bin_width_cm-1": 25, "percent_of_modes": [0, 0, 2, 8, 11, 11, 8, 8, 5, 6, 5, 9, 9, 11, 4, 3, 1]}, "mean_frequency_cm-1": 219, "mean_frequency_by_element_cm-1": {"Ni": 184, "Pd": 144, "Si": 283}, "debye_temperature_of_the_mean_frequency_K": 420, "widest_gap_cm-1": 0, "zero_point_energy_meV_per_atom": 40.7, "vibrational_free_energy_meV_per_atom": {"50 K": 40, "100 K": 38, "200 K": 24, "298 K": 0, "600 K": -115, "1000 K": -326}, "vibrational_entropy_J_per_K_mol_atoms": {"50 K": 1.9, "100 K": 7.7, "200 K": 19.1, "298 K": 27.7, "600 K": 44.1, "1000 K": 56.7}, "isochoric_heat_capacity_J_per_K_mol_atoms": {"50 K": 4.7, "100 K": 12.4, "200 K": 20.0, "298 K": 22.5, "600 K": 24.3, "1000 K": 24.7}, "isochoric_specific_heat_at_298_K_J_per_g_K": 0.366, "mean_on_site_force_constant_N_per_m": {"Ni": 130, "Pd": 155, "Si": 142}, "rms_displacement_along_one_axis_at_298_K_Å": {"Ni": 0.076, "Pd": 0.073, "Si": 0.077}, "rms_displacement_along_one_axis_at_0_K_Å": {"Ni": 0.042, "Pd": 0.036, "Si": 0.049}, "rms_displacement_by_axis_at_298_K_Å": {"Ni": {"a": 0.072, "b": 0.084, "c": 0.071}, "Pd": {"a": 0.066, "b": 0.084, "c": 0.069}, "Si": {"a": 0.077, "b": 0.077, "c": 0.077}}}, "ground_state": {"method": "r²SCAN", "program": "dft", "energy_above_hull_meV_per_atom": 37, "magnetic_order": "none"}, "notes_on_the_results": {"notes": ["The zone's boundary is listed only where a wave doubles the cell. The softest mode there has 60% of its kinetic energy on Pd, 23% on Si and 17% on Ni, and moves the atoms mostly along b.", "The spectrum has no gap wider than 6 cm⁻¹."]}, "run_times": {"this_property": ["r²SCAN single point, 181 runs: from 22 s (16 atoms, 384 k-points) to 4.6 min (64 atoms, 96 k-points) on 16 vCPUs (AMD EPYC), summing to 6.3 h.", "phonopy, phonon spectrum and thermal properties from given force constants (16 atoms): 2 s on 4 vCPUs (AMD EPYC).", "phonopy, phonon density of states from given force constants (16 atoms): 2 s on 4 vCPUs (AMD EPYC).", "phonopy, phonon dispersion from given force constants (16 atoms): 2 s on 4 vCPUs (AMD EPYC).", "Together these used 101 vCPU-hours."]}}